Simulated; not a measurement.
{"formula": "Mn3O4", "space_group": "I4_1/a", "property": "refractive index and optical absorption", "method": {"name": "r²SCAN+U by independent particles, moved to HSE06's gap, without excitons, local fields, phonons or spin–orbit coupling", "program": "dft", "known_error": "We have no test on magnets, and in our tests on 54 other crystals with direct gaps over 1.2 eV, it missed the refractive index measured below the gap by 3% on average."}, "notes": ["In a magnet one shift for all transitions is crude, and those within an ion's own shell, which colour many such crystals, are missing. Its magnetic order, with its orbitals, has less symmetry than the given structure, and so adds to any difference between polarisations. Domains, or warmth, would average that part out.", "The onsets share the error of HSE06's gap. In our tests on 44 magnetic insulators of 3d metals, HSE06 missed the measured gap, mostly an edge of absorption, by 0.7 eV on average, and was usually too wide.", "The remaining notes are on the crystal's structure and ground state.", "In our tests on oxides, the gap in r²SCAN with a U missed measured ones by 0.5 eV on average, and was about as often too wide as too narrow.", "r²SCAN+U can choose the wrong magnetic order, or give one to a crystal that really has none."], "caution": "Some of these results are doubtful; see the notes after them.", "values": {"refractive_index_at_long_wavelengths": 2.19, "electronic_permittivity": 4.81, "refractive_index_at_589_nm": 2.31, "refractive_index_at_589_nm_by_polarisation": {"across c": 2.26, "along c": 2.43}, "birefringence_at_long_wavelengths": 0.184, "birefringence_at_589_nm": 0.226, "abbe_number": 11, "onset_of_direct_absorption_at_1_per_μm_eV": 2.99, "onset_above_band_gap_eV": 0.12, "onset_of_direct_absorption_at_10_per_μm_eV": 3.17, "direct_absorption_at_589_nm_per_μm": 0, "efficiency_of_an_ideal_solar_cell_0.5_μm_thick_by_direct_absorption_percent": 4.5}, "measured": ["Measured on Mn3O4 (hausmannite, I41/amd): refractive index 2.45.", "Measured on Mn3O4 (hausmannite): refractive index 2.46 (in the basal plane, lithium light).", "Measured on Mn3O4 (hausmannite, I41/amd): refractive index 2.15 (at 671 nm, along c).", "Measured on Mn3O4 (hausmannite, I41/amd): refractive index 2.15 (at 671 nm, along c, natural, Batesville sample).", "Measured on Mn3O4 (I41/amd): refractive index 2.46.", "Measured on Mn3O4 (I41/amd): refractive index 2.46 (at 671 nm, in the basal plane, immersion method).", "Measured on Mn3O4 (hausmannite, I41/amd): size of the birefringence 0.31 (at 589 nm).", "Measured on Mn3O4 (hausmannite, I41/amd): size of the birefringence 0.31 (at 589 nm, uniaxial negative)."], "structure": {"origin_choice": 2, "cell": {"a": 6.148, "c": 8.298}, "sites": [["Mn", "4a", 0, 0.25, 0.125], ["Mn", "8d", 0, 0, 0.5], ["O", "16f", 0.0338, 0.0192, 0.7317]], "relaxed_in": "r²SCAN+U (U = 1.7 eV on Mn)", "starting_structure": "a guess, made by putting other elements into another crystal's structure, and relaxing or resizing it with learned potentials"}, "ground_state": {"method": "r²SCAN+U", "program": "dft", "energy_above_hull_meV_per_atom": 13, "magnetic_order": "antiferromagnetic"}, "notes_on_the_results": {"notes": ["Every transition is moved up by 1.38 eV, which makes the least direct gap 2.99 eV, as in HSE06. The band gap in HSE06 is 2.87 eV, and without phonons nothing is absorbed between the two.", "The transition across r²SCAN+U's least direct gap is weak: its Kane energy 2|p|²/m is 0.04 eV, as a mean over polarisations (0.06 across c and 0.01 along c). No transition at that point up to 3.0 eV higher has a mean Kane energy of 1 eV.", "The polarisations' onsets lie close together: their spread, from where one reaches 1 per μm to where all do, is 0.06 eV.", "Up to 10 eV, the mean ε₂, smoothed by 0.1 eV, has peaks of 4.2 at 3.8 eV, 4.5 at 5.8 eV and 4.4 at 7.5 eV.", "Sunlight (AM1.5G) offers 2.6 mA/cm² above the band gap of 2.87 eV, of which a film 500 nm thick on a mirror, with no reflection at its front, absorbs 1.9 by direct transitions. With only the radiative loss of a perfect absorber with that gap, a film's efficiency would be 4.5%.", "The order of its spins splits polarisations that the given structure makes alike, so the spread of the onsets is unsure, and the birefringence may owe something to that order.", "The remaining notes are on the crystal's structure and ground state.", "The crystal lies 13 meV per atom above another structure of this formula, a measured one (COD 9001963) in space group I4_1/amd.", "In its magnetic order, a distortion shifts atoms by up to 0.01 Å, which is averaged out in the structure that is given."]}, "run_times": {"this_property": ["HSE06 single point with band energies (28 atoms, 24 k-points, bands at 7 k-points, spin-polarised): 96 s on 16 vCPUs (AMD EPYC).", "r²SCAN+U single point with independent-particle optics (28 atoms, 108 k-points, 271 bands, k·p interpolation between the k-points, spin-polarised): 3.8 min on 16 vCPUs (AMD EPYC).", "r²SCAN+U single point with independent-particle optics (28 atoms, 108 k-points, 1 k-point for the optics, 98 empty bands, spin-polarised): 3.3 min on 16 vCPUs (AMD EPYC).", "Together these used 2.3 vCPU-hours."]}}